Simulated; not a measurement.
{"formula": "LaAg4Sn", "space_group": "F-43m", "property": "optical response and colour of a metal", "method": {"name": "r²SCAN", "program": "dft", "known_error": "In our tests on 21 metals, its reflectance near 633 nm missed the measured one by 4 percentage points in the median, but by 19 to 28 in copper, TiN and AuAl₂, and in an earlier test by 38 in VN."}, "notes": ["The spectrum is that of independent particles, without local fields or spin–orbit coupling. The free electrons' damping isn't calculated, but taken as 0.1 eV. The transitions between bands are smeared by 0.1 eV, and their lifetimes, which would smooth peaks and dips, are left out.", "A reflectance is a flat surface's at normal incidence, and the colour is that of its mirror reflection in daylight. They and ε are means over polarisations. The film is free-standing and has that mean ε, and the sunlight is AM1.5G. The sphere is far smaller than the wavelength, and a value for a range is a mean over photon energy.", "r²SCAN puts the filled d bands of Ag too high, so any transitions from them begin too low, in a true metal by some tenths of an eV. r²SCAN misplaces the f levels of La, so the transitions from or to them are unreliable.", "The lowest plasmon is taken as the first energy at which ε₁ rises through zero with an ε₂ under 2, or under 5 if that zero is sharp. The strongest peak of energy loss can lie far higher. Over 8 eV ε₁ often grazes zero, so the plasmon can be many eV wide, and another zero could have counted. Its energy hasn't been tested against measurement."], "values": {"unscreened_plasma_energy_of_free_electrons_eV": 4.1, "lowest_plasmon_eV": 9.67, "interband_onset_eV": null, "reflectance_percent": {"450 nm": 64, "550 nm": 69, "633 nm": 68, "650 nm": 69}, "permittivity_at_633_nm": {"ε1": -13, "ε2": 31}, "interband_ε2": {"0.5 eV": 29, "0.75 eV": 27, "1 eV": 22, "1.25 eV": 25, "1.5 eV": 45, "2 eV": 30, "3 eV": 10, "5 eV": 4.3}, "plasmonic_quality_−ε1/ε2_at_633_nm": 0.41, "colour_CIELAB": {"L*": 87, "a*": -1, "b*": 4, "C*": 4}, "sunlight_absorbed_by_an_opaque_piece_percent": 36, "daylight_through_a_10_nm_film_percent": 17, "absorption_of_a_small_sphere_in_water_um2_per_um3": {"400 to 700 nm": 14, "700 to 1350 nm": 3.3}, "mean_interband_ε2_from_800_to_2500_nm": 28}, "structure": {"cell": {"a": 8.026}, "sites": [["La", "4a", 0, 0, 0], ["Ag", "16e", 0.6249, 0.6249, 0.6249], ["Sn", "4c", 0.25, 0.25, 0.25]], "relaxed_in": "r²SCAN", "starting_structure": "a calculated one from the Alexandria database"}, "ground_state": {"method": "r²SCAN", "program": "dft", "energy_above_hull_meV_per_atom": 133, "magnetic_order": "none"}, "notes_on_the_results": {"notes": ["The mean ε₁ first rises through zero at 0.76 eV, but with an ε₂ of 31 that is too damped to count as a plasmon. The lowest zero that is sharp, or has little loss, is the plasmon at 9.67 eV.", "Up to 8 eV, the mean ε₂ of the transitions between bands has local peaks of 54 at 1.6 eV, 6.4 at 4.6 eV and 6.3 at 6.3 eV. It is already over 1 at 0.3 eV, the lowest energy that is looked at, so no onset is given. A clear window, in which it stays under 1 just above the plasmon, is looked for only where the plasmon lies under 5 eV.", "Between 0.5 and 5 eV, a small sphere of it in water absorbs with its most prominent peak at 4.99 eV, where its cross-section for each volume is 107 μm² per μm³ and ε is −1.8 + 4.3i. The sphere's plasmon needs ε₁ near −3.5 and a small ε₂."]}, "run_times": {"this_property": ["r²SCAN single point with independent-particle optics (6 atoms, 8×8×8 k-mesh, 103 bands, k·p interpolation between the k-points): 39 s on 4 vCPUs (AMD EPYC)."]}}